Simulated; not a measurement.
{"formula": "Mn2Fe(CN)6", "space_group": "P-31m", "property": "surface energy and band edges", "of": {"face": "(1 1 -2 0)", "termination": "N (out of C2N), with half a plane of C at 0.83 Å, 2 N at 1.14 Å, 2 C (out of C2N) at 1.56 Å and Mn2Fe at 2.29 Å beneath it as cut"}, "method": {"name": "r²SCAN on a slab, with HSE06 for the band edges that are marked so", "program": "dft", "known_error": "Magnets with a gap are untested, and on ten faces of other crystals ionisation energies were on average 0.8 eV too low in r²SCAN and 0.4 eV off in HSE06, and up to 1.7 and 1.1 too low."}, "notes": ["The slab was started in the crystal's magnetic order, and no other was tried at the face.", "The band edges are the crystal's own, and leave out the face's states in the gap.", "The moments are sizes, for each element's outermost atoms, however deep those lie. Each is within a sphere whose radius is about 0.4 of its atom's shortest bond, so a change in that bond at the face changes the value by that alone.", "The cut isn't flat, but goes round some atoms.", "The cut breaks 12.0 Mn–N (2.23 Å) bonds per nm², for the two new faces together.", "The slab's atoms weren't shaken in DFT, so any distortion that orders the orbitals at the face may have been missed. In our tests with a U on six faces whose ions have a choice of orbitals, shaking lowered two surface energies, by 12 and 23%.", "The slab is bare and stoichiometric. A learned potential (PET-OMat) chose its cut and starting positions, from which r²SCAN relaxed it, with its middle held. A reconstruction may have been missed.", "The remaining notes are on the crystal's structure and ground state.", "r²SCAN can choose the wrong magnetic order, or give one to a crystal that really has none."], "caution": "Some of these results are doubtful; see the notes after them.", "values": {"surface_energy_J_per_m2": 0.69, "ionisation_energy_eV": 8.21, "electron_affinity_eV": 4.97, "ionisation_energy_hse06_eV": 9.25, "electron_affinity_hse06_eV": 4.36, "gap_at_face_eV": 2.67, "filled_surface_states_above_valence_top_eV": 0.57, "tensile_surface_stress_averaged_over_directions_N_per_m": 0.5, "outer_atoms_move_out_from_slab_middle_A": {"N": 0.15}, "moment_within_spheres_of_topmost_atoms_μB": {"Mn": 3.92}, "their_moment_within_spheres_in_the_crystal_μB": {"Mn": 4.22}}, "structure": {"cell": {"a": 5.982, "c": 6.433}, "sites": [["Mn", "2c", "1/3", "2/3", 0], ["Fe", "1b", 0, 0, 0.5], ["C", "6k", 0.2445, 0, 0.3215], ["N", "6k", 0.3826, 0, 0.1916]], "relaxed_in": "r²SCAN", "starting_structure": "a calculated one from the Open Quantum Materials Database", "slab": {"atoms": 180, "thickness_A": 17.9, "surface_cell": {"a": 10.36, "b": 12.87, "gamma": 90.0}}}, "ground_state": {"method": "r²SCAN", "program": "dft", "energy_above_hull_meV_per_atom": 191, "magnetic_order": "antiferromagnetic"}, "notes_on_the_results": {"notes": ["The band edges in HSE06 rest on its gap for the crystal, of 4.89 eV. If this gap lies between the filled and the empty d levels of Fe, HSE06 may overstate it, since in pyrite it sets such levels over 1 eV farther apart than GW does (Zhang and Jiang, 2021, Front. Chem. 9, 747972).", "The remaining notes are on the crystal's structure and ground state.", "Without a U, the gap in r²SCAN of a compound with moments on an open d shell can be several times too narrow."]}, "run_times": {"this_property": ["The learned potential PET-OMat, first guess at the structure, which DFT may not use (30 atoms): 8 s on 4 vCPUs (AMD EPYC).", "The learned potential PET-OMat, screening and relaxations of candidate slabs, 5 runs: from 8 s (at most 96 atoms) to 17 min (at most 200 atoms, 8 faces) on 16 vCPUs (AMD EPYC), summing to 35 min.", "r²SCAN relaxation in a fixed cell, 6 runs (spin-polarised, cell with vacuum): from 35 s (90 atoms, 6 k-points, 6 steps) to 5.8 min (180 atoms, 4 k-points, 8 steps) on 16 vCPUs, summing to 14 min.", "r²SCAN single point, 10 runs (spin-polarised): from 18 s (60 atoms, 3 k-points, cell with vacuum) to 3.4 min (180 atoms, 4 k-points, cell with vacuum) on 16 vCPUs, summing to 14 min.", "r²SCAN single point, 2 runs (30 atoms, spin-polarised): 76 s (40 k-points) and 76 s (36 k-points) on 4 vCPUs (Intel Xeon).", "r²SCAN single point with band energies, 3 runs (spin-polarised, cell with vacuum): from 3.0 min (90 atoms, 8 k-points, bands at 22 k-points) to 7.5 min (180 atoms, 4 k-points, bands at 12 k-points) on 16 vCPUs (Intel Xeon), summing to 18 min.", "r²SCAN single point with band energies (30 atoms, 32 k-points, bands at 1 k-point, spin-polarised): 42 s on 4 vCPUs (Intel Xeon).", "HSE06 single point with band energies (30 atoms, 32 k-points, bands at 1 k-point, spin-polarised): 77 s on 16 vCPUs (AMD EPYC).", "HSE06 single point, 3 runs (spin-polarised, cell with vacuum): from 2.4 min (60 atoms, 3 k-points) to 7.0 min (90 atoms, 3 k-points) on 16 vCPUs, summing to 16 min.", "Together these used 26 vCPU-hours.", "These runs were for 3 cuts of its faces together."]}}